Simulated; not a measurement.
{"formula": "PbGdAgS3", "space_group": "C2/m", "property": "Bader charges", "method": {"name": "r²SCAN, with Bader's analysis of the density", "program": "our DFT code", "known_error": "In our tests on over 100 crystals, our DFT code's and VASP's mean charges of an element differed by 0.01 e in the median, and by about 0.3 e at most, in perchlorates, where our DFT code's match a calculation with all the electrons."}, "notes": ["Sites are numbered by element in the order of the structure's list, and are given only where an element's atoms differ by 0.05 e or more.", "A Bader charge is not an oxidation state: in a salt it's usually smaller, and in an alloy it also counts how the atoms share the space.", "Our own script averages the atoms' charges, and gives any maximum of the density on a bond between two like atoms of a non-metal or metalloid to those atoms.", "The values leave out spin–orbit coupling.", "The remaining notes are on the crystal's structure and ground state.", "The gap in r²SCAN is typically 20 to 30% too narrow, by our tests.", "With spin–orbit coupling a gap in r²SCAN is usually too narrow, so it needn't be nearer the real one than the gap without.", "r²SCAN can choose the wrong magnetic order, or give one to a crystal that really has none."], "structure": {"cell": {"a": 17.433, "b": 3.974, "c": 8.384, "beta": 103.99}, "sites": [["Ag", "4i", 0.0219, 0, 0.7118], ["Pb", "4i", 0.3672, 0, 0.9283], ["Gd", "4i", 0.336, 0, 0.4121], ["S", "2a", 0, 0, 0], ["S", "2d", 0, 0.5, 0.5], ["S", "4i", 0.172, 0, 0.3589], ["S", "4i", 0.1796, 0, 0.8216]], "relaxed_in": "r²SCAN", "starting_structure": "a calculated one from the Open Quantum Materials Database"}, "values": {"mean_charges_e": {"Ag": 0.38, "Pb": 1.15, "Gd": 1.92, "S": -1.15}, "charges_of_unlike_sites_e": {"S1": -0.98, "S2": -1.07, "S3": -1.26, "S4": -1.17}, "mean_basin_volumes_Å3": {"Ag": 20.2, "Pb": 24.2, "Gd": 16.5, "S": 26.6}}, "ground_state": {"method": "r²SCAN", "program": "our DFT code", "energy_above_hull_meV_per_atom": 21, "magnetic_order": "antiferromagnetic"}, "run_times": {"this_property": ["Our DFT code, r²SCAN single point with Bader charges (12 atoms, 160 k-points, spin-polarised): 83 s on 16 vCPUs (Intel Xeon)."]}}